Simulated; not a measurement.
{"formula": "BiVO4", "space_group": "I4_1/a", "property": "band gap under pressure", "method": {"name": "r²SCAN, from cells of slightly less and more volume with the shape and atoms relaxed, at 0 K", "program": "dft", "known_error": "In our tests of r²SCAN on nine mostly stiff crystals without moments, the gap's dE/d ln V was on average 1.0 eV from the measured one and its dE/dP 7 meV per GPa, though a soft crystal's error per GPa can be many times that."}, "notes": ["The slopes leave out spin–orbit coupling, which can change them.", "The remaining notes are on the crystal's structure and ground state.", "With spin–orbit coupling a gap in r²SCAN is usually too narrow, so it needn't be nearer the real one than the gap without."], "values": {"gap_slope_with_pressure_meV_per_GPa": -25.6, "gap_slope_with_log_volume_eV": 3.57, "least_direct_gap_slope_with_log_volume_eV": 2.98, "hydrostatic_bulk_modulus_GPa": 139}, "measured": ["Measured on BiVO4 (C2/c): bulk modulus 150 GPa."], "structure": {"origin_choice": 2, "cell": {"a": 5.121, "c": 11.621}, "sites": [["Bi", "4a", 0, 0.25, 0.125], ["V", "4b", 0, 0.25, 0.625], ["O", "16f", 0.1391, 0.0011, 0.7037]], "relaxed_in": "r²SCAN", "starting_structure": "a measured one from the Crystallography Open Database"}, "ground_state": {"method": "r²SCAN", "program": "dft", "energy_above_hull_meV_per_atom": 0, "band_gap_eV": 2.42, "band_gap_with_spin_orbit_eV": 2.28, "magnetic_order": "none"}, "notes_on_the_results": {"notes": ["With 2% less and more volume (steps of 0.02 in ln V), and the shape and atoms relaxed, the pressure changes by +2.92 and −2.66 GPa, which is a bulk modulus of 139 GPa. Each 1% of volume changes a by 0.27% and c by 0.45%.", "The r²SCAN gap changes by −75 meV when squeezed and by +68 meV when stretched, so dE/d ln V is 3.57 eV and dE/dP is −25.6 meV per GPa.", "The least direct gap changes by −63 meV when squeezed and by +56 meV when stretched, so its dE/d ln V is 2.98 eV and its dE/dP is −21.3 meV per GPa.", "The remaining notes are on the crystal's structure and ground state.", "The crystal's relaxation began in space group C2/c with 12 atoms in the primitive cell, and ended within 0.03 Å of the higher symmetry of space group I4_1/a.", "Without spin–orbit coupling, a wide gap in r²SCAN of an oxide of Bi is typically within about 10% of the measured edge of absorption."]}, "run_times": {"this_property": ["r²SCAN relaxation in a fixed cell, 7 runs (12 atoms, 256 k-points): from 10 s (1 step) to 74 s (9 steps) on 16 vCPUs, summing to 4.6 min.", "r²SCAN single point with band energies, 3 runs (12 atoms, 75 k-points): from 6 s (bands at 49 k-points) to 7 s (bands at 73 k-points) on 4 vCPUs (AMD EPYC), summing to 19 s.", "Together these used 75 vCPU-minutes."]}}